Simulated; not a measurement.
{"formula": "K4CeY3Se8", "space_group": "R-3m", "property": "magnetic ground state among collinear orders", "method": {"name": "r²SCAN+rVV10", "program": "dft", "known_error": "On compounds of Ce, Yb and the actinides in our tests, it told rightly whether a magnet has a net moment or is an antiferromagnet in 29 of 41, and gave moments to 30 of 43 that have no magnetic order. Its competing phases and elements may have used any of our builds. Put on one zero, their energies agreed within 0.13 meV per atom in nine of ten, but about one magnetic run in fifty ended in another state."}, "notes": ["The moments are spins alone, and a site's is that within a sphere whose radius is about 0.4 of its atom's shortest bond.", "r²SCAN leaves the 4f electron of trivalent Ce at the Fermi level, which can make an insulator a metal. A partly filled 4f shell has several states in r²SCAN, and a calculation can end in one that is up to 0.1 eV per atom above the lowest.", "The moment on Ce is the spin alone, without the orbital moment, which opposes the spin and is usually larger."], "caution": "Some of these results are doubtful; see the notes after them.", "structure": {"cell": {"a": 8.452, "c": 22.67}, "sites": [["K", "3a", 0, 0, 0], ["K", "9e", 0.5, 0, 0], ["Ce", "3b", 0, 0, 0.5], ["Y", "9d", 0.5, 0, 0.5], ["Se", "6c", 0, 0, 0.2357], ["Se", "18h", 0.1625, 0.8375, 0.0967]], "relaxed_in": "r²SCAN+rVV10", "starting_structure": "a calculated one from the Alexandria database"}, "values": {"magnetic_order": "ferromagnetic", "kind_of_order_is_decided_in_this_method": false, "net_moment_μB_per_formula_unit": 1.0, "magnetisation_T": 0.025, "site_moments_μB": {"Ce": 1.01}, "list_of_orders": [{"order": "spins opposed in 2/3 of the Ce–Ce pairs at 8.45 Å and 2/3 at 9.00 Å", "energy_meV_per_magnetic_atom": -0.1}, {"order": "spins opposed in 2/3 of the Ce–Ce pairs at 8.45 Å and 1/3 at 9.00 Å", "energy_meV_per_magnetic_atom": -0.1}, {"order": "spins opposed in none of the Ce–Ce pairs at 8.45 Å and all at 9.00 Å", "energy_meV_per_magnetic_atom": 0.0}, {"order": "parallel spins", "energy_meV_per_magnetic_atom": 0}]}, "ground_state": {"method": "r²SCAN+rVV10", "program": "dft", "energy_above_hull_meV_per_atom": 4}, "notes_on_the_results": {"notes": ["By their coarse meshes of k-points, the list's energies can be several meV off.", "The magnetic order is undecided, since the lowest states are too close to rank with confidence. One of them has opposed spins and no net moment, and the values are for another. The spins lie 8.5 Å or more apart and hardly couple, so they would be paramagnetic at all but the lowest temperatures.", "No state is clearly lower than this one, of those found from five collinear starts. The list's distances and energies, per Ce, are from rougher runs with fewer k-points, on the structure relaxed from parallel spins. With the full k-points, and relaxed only where that promised a gain, the best other state lies 0.1 meV per Ce lower. That is so slight that parallel spins are shown by convention. The list leaves out the state without moments, which lies at +678.", "Beside the open 4f shell of trivalent Ce, the gap in r²SCAN+rVV10 usually opens at the 4f levels, and one of this size was typically a third of HSE06's in our tests."]}}